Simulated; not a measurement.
{"formula": "K2Cd3O4", "space_group": "C2/c", "property": "refractive index and optical absorption", "method": {"name": "r²SCAN by independent particles, moved to HSE06's gap, without excitons, local fields, phonons or spin–orbit coupling", "program": "dft", "known_error": "In our tests on 54 crystals with direct gaps over 1.2 eV, it missed the refractive index measured below the gap by 3% on average, while Abbe numbers were about a quarter too high, and absorption near the edge was often only half the measured."}, "notes": ["The onsets share the error of HSE06's gap. In our tests on 31 oxides and halides of Zn, Cd, Ga, In, Ge, Sn or Sb, HSE06's gap was nearly always narrower than the measured one, by 0.55 eV on average.", "The remaining notes are on the crystal's structure and ground state.", "The gap of an oxide of Zn, Cd, In or tetravalent Sn in r²SCAN is often half the real one."], "caution": "Some of these results are doubtful; see the notes after them.", "values": {"refractive_index_at_long_wavelengths": 1.97, "electronic_permittivity": 3.9, "refractive_index_at_589_nm": 2.22, "refractive_index_at_589_nm_by_polarisation": {"at 4° from c": 2.15, "nearly perpendicular to the bc plane": 2.21, "along b": 2.31}, "birefringence_at_long_wavelengths": 0.026, "birefringence_at_589_nm": 0.161, "abbe_number": null, "onset_of_direct_absorption_at_1_per_μm_eV": 2.14, "onset_above_band_gap_eV": 0.04, "onset_of_direct_absorption_at_10_per_μm_eV": 2.95, "direct_absorption_at_589_nm_per_μm": 0.47, "efficiency_of_an_ideal_solar_cell_0.5_μm_thick_by_direct_absorption_percent": 19.4}, "structure": {"cell": {"a": 15.845, "b": 6.34, "c": 6.44, "beta": 106.19}, "sites": [["K", "8f", 0.1041, 0.0838, 0.4421], ["Cd", "4e", 0, 0.5429, 0.25], ["Cd", "8f", 0.1883, 0.3971, 0.095], ["O", "8f", 0.0518, 0.2908, 0.0621], ["O", "8f", 0.1978, 0.3094, 0.7674]], "relaxed_in": "r²SCAN", "starting_structure": "a guess, made by putting other elements into another crystal's structure, and relaxing or resizing it with learned potentials"}, "ground_state": {"method": "r²SCAN", "program": "dft", "energy_above_hull_meV_per_atom": 15, "magnetic_order": "none"}, "notes_on_the_results": {"notes": ["Every transition is moved up by 0.85 eV, which makes the least direct gap 2.09 eV, as in HSE06. That is also its band gap.", "The transition across r²SCAN's least direct gap, at Γ, is weak: its Kane energy 2|p|²/m is 0.82 eV, as a mean over polarisations. No transition at that point up to 3.0 eV higher has a mean Kane energy of 1 eV.", "Some polarisation reaches 1 per μm at 2.10 eV, and at 2.37 eV all of them do, a spread of 0.27 eV. The first polarisation lies along b and the last at 5° from c, 90° apart.", "Up to 9 eV, the mean ε₂, smoothed by 0.1 eV, has a peak of 2.4 at 6.3 eV.", "Light of 589 nm lies above the direct gap, so the index there is the real part of a complex one, which we haven't tested and which can change fast with the wavelength. The mean index rises by 0.0893 from 656 to 486 nm, for an Abbe number of 13.7, which doesn't count, since the crystal absorbs at or near those wavelengths.", "Sunlight (AM1.5G) offers 12.6 mA/cm² above the band gap of 2.09 eV, of which a film 500 nm thick on a mirror, with no reflection at its front, absorbs 11.8. With only the radiative loss of a perfect absorber with that gap, a film's efficiency would be 19.4%."]}, "run_times": {"this_property": ["HSE06 single point with band energies (18 atoms, 60 k-points, bands at 5 k-points): 96 s on 16 vCPUs (Intel Xeon).", "r²SCAN single point with independent-particle optics (18 atoms, 60 k-points, 165 bands, k·p interpolation between the k-points): 3.6 min on 4 vCPUs (Intel Xeon).", "r²SCAN single point with independent-particle optics (18 atoms, 60 k-points, 1 k-point for the optics, 25 empty bands): 34 s on 4 vCPUs (Intel Xeon).", "Together these used 42 vCPU-minutes."]}}